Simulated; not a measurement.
{"material": "amorphous Ge₃₄Se₆₆", "family": "selector and phase-change alloys", "design": {"base": "Se", "second": "Ge", "second_percent": 34, "third": null, "third_percent": 0, "fourth": null, "fourth_percent": 0}, "nominal_atomic_percent": {"Ge": 34.0, "Se": 66.0}, "method": "One cell of this glass, which learned potentials quenched from the melt and DFT then relaxed. One cell's values scatter about the glass's. The melts were cooled under a load, which was chosen to bring six trial glasses near their measured densities. So fast a quench leaves more disorder than a real glass has, and the composition may really crystallise or unmix. VASP then calculated the cells in r²SCAN+rVV10 at one k-point, without spin. A cell counts as relaxed if no force is over 0.15 eV/Å. A learned potential proposes how the ions follow a strain or a field, and directions in which it slides are pinned. That can leave one cell's modulus a fifth too high. The moduli are Voigt's averages, an upper bound. Neighbours are counted within 0.4 Å of the sum of their covalent radii but not across four-membered rings, and their means are over the atoms. The mean bond length averages each kind of bond's median. The formation energy is from the elements' crystals and molecules, whose runs had their own cutoff and k-meshes, with no correction. The electrons' responses are plain r²SCAN's. The spectrum is of independent electrons on a finer mesh, with the empty bands raised by HSE06's shift. Tauc's line is fitted where α is 100,000 to 400,000 per cm. The index is at 1550 nm, from that spectrum alone. The index leaves out the defects' absorption, below the Tauc gap or under 0.25 eV in r²SCAN. A nearly gapless cell's index can be a fifth from the others'.", "check_against_measurements": {"summary": "Against measurements on chalcogenide films and glasses, this method's mean error, and its root-mean-square error in a change, were: density 3% low and 4% (32 cases, and 1 with no value); Young's modulus 14% low and 20% (32 cases); index 7% high and 11% (18 cases); dielectric constant κ 4% high and 24% (8 cases, and 2 with no value); Tauc gap 22% low and 29% (27 cases). Over amorphous materials of all sorts, they were 1% high and 2% for 50 bond lengths, and 1% high and 13% for 53 coordination numbers. Between like materials the Tauc gap did no better than predicting no change. There were too few cases to judge dielectric constant κ. No formation energy or thermal conductivity was compared.", "properties": {"density": {"bar": "met", "least_change_taken_as_resolved": "10%"}, "Young's modulus": {"bar": "missed, with an error in a change of 20%, against a bar of 13% and 44% for predicting no change", "least_change_taken_as_resolved": "22%"}, "refractive index": {"bar": "missed, with an error in a change of 11%, against a bar of 3.5% and 22% for predicting no change", "least_change_taken_as_resolved": "13%"}, "mean bond length": {"bar": "missed, with an error in a change of 2.7% among films, against a bar of 2% and 22% for predicting no change", "least_change_taken_as_resolved": "4%"}, "mean coordination number": {"bar": "missed, with an error in a change of 13% (15% among films), against a bar of 10% and 69% for predicting no change", "least_change_taken_as_resolved": "17%"}}, "failed": {"Tauc gap, between like materials": "an error in a change of 29%, against a bar of 9% and 24% for predicting no change"}}, "atoms_in_the_cell": {"Ge": 34, "Se": 66}, "density_g_per_cm3": 4.261, "youngs_modulus_gpa": 20.412, "mean_coordination": 2.66, "mean_bond_length_angstrom": 2.385, "formation_energy_ev_per_atom": -0.195, "static_dielectric_constant": 8.846, "refractive_index": 2.53, "tauc_gap_ev": 1.507, "bulk_modulus_gpa": 14.455, "shear_modulus_gpa": 8.07, "electronic_dielectric_constant": 6.231, "hse06_gap_between_levels_at_gamma_ev": 1.537, "failures": [], "structure_from_the_learned_potential": {"cubic_cell_side_angstrom": 14.439, "positions_angstrom": {"Ge": [[7.67, 7.226, 5.315], [9.204, 3.938, 5.425], [13.756, 11.103, 5.58], [4.041, 7.754, 10.164], [2.384, 4.885, 8.442], [9.494, 10.029, 3.647], [9.253, 3.649, 12.524], [13.318, 4.744, 1.888], [8.443, 12.095, 11.297], [2.68, 12.24, 13.834], [5.639, 4.418, 5.73], [1.641, 13.157, 7.547], [12.276, 7.78, 10.362], [5.875, 3.848, 14.402], [14.039, 13.88, 14.153], [10.992, 1.469, 7.304], [3.387, 4.784, 12.089], [6.678, 14.216, 12.818], [11.36, 4.153, 10.467], [11.638, 12.841, 4.322], [1.216, 7.025, 3.344], [10.071, 9.149, 7.105], [4.794, 13.898, 1.685], [4.247, 14.081, 5.374], [9.891, 0.707, 10.284], [0.526, 13.761, 10.731], [6.51, 9.457, 9.556], [3.302, 5.921, 1.247], [12.177, 7.556, 14.17], [2.151, 2.322, 6.651], [14.394, 10.099, 12.791], [12.618, 1.639, 2.258], [2.801, 1.468, 13.065], [6.91, 1.544, 3.861]], "Se": [[8.383, 12.552, 13.596], [2.105, 7.97, 1.369], [11.602, 3.868, 12.787], [8.853, 11.2, 7.297], [0.27, 1.427, 13.163], [6.59, 13.265, 10.514], [13.842, 5.845, 14.247], [2.33, 4.265, 14.17], [9.21, 1.914, 4.164], [8.819, 5.711, 3.901], [5.328, 6.743, 5.576], [11.961, 14.328, 0.738], [2.609, 7.194, 8.303], [4.0, 13.108, 7.512], [6.669, 10.432, 7.396], [13.096, 11.286, 3.286], [12.764, 5.68, 9.319], [11.999, 1.905, 9.732], [0.76, 11.784, 9.183], [7.016, 0.317, 1.844], [11.09, 8.902, 4.963], [6.387, 0.449, 5.864], [1.075, 12.674, 1.109], [11.898, 9.433, 8.652], [9.051, 4.633, 10.356], [4.236, 12.548, 3.575], [11.179, 3.905, 6.618], [2.299, 10.07, 13.019], [0.964, 0.962, 8.161], [5.503, 3.903, 11.853], [13.379, 6.416, 3.587], [13.184, 9.64, 0.299], [2.632, 1.287, 4.626], [4.931, 12.097, 0.122], [2.599, 5.075, 3.396], [4.213, 3.382, 7.602], [9.903, 9.749, 1.329], [9.411, 12.444, 3.625], [8.359, 9.742, 10.976], [6.245, 7.082, 9.706], [0.255, 2.829, 2.302], [5.523, 6.218, 0.723], [8.766, 7.23, 7.456], [9.039, 1.249, 12.466], [10.279, 7.42, 1.177], [8.695, 1.254, 8.382], [10.81, 7.689, 12.191], [3.143, 7.118, 12.218], [1.092, 12.61, 5.34], [7.482, 3.917, 7.08], [13.489, 12.334, 12.285], [10.526, 12.872, 10.375], [8.279, 4.527, 14.412], [2.862, 13.582, 11.89], [1.78, 8.75, 4.907], [5.529, 3.462, 3.573], [7.298, 9.227, 4.099], [12.489, 0.638, 4.416], [3.341, 1.183, 1.09], [1.795, 3.876, 10.492], [11.967, 12.285, 6.641], [4.304, 10.102, 10.161], [14.439, 8.552, 10.994], [0.856, 4.323, 6.698], [11.234, 3.597, 1.959], [14.403, 8.941, 6.397]]}}, "structure_relaxed_by_dft": {"cubic_cell_side_angstrom": 14.413, "positions_angstrom": {"Ge": [[7.639, 7.234, 5.332], [9.173, 3.964, 5.378], [13.721, 11.089, 5.585], [4.008, 7.76, 10.155], [2.334, 4.895, 8.469], [9.504, 9.984, 3.624], [9.242, 3.611, 12.529], [13.336, 4.765, 1.877], [8.462, 12.024, 11.181], [2.678, 12.212, 13.798], [5.605, 4.428, 5.751], [1.626, 13.132, 7.555], [12.244, 7.802, 10.347], [5.82, 3.769, 14.289], [14.016, 13.847, 14.116], [10.884, 1.47, 7.267], [3.394, 4.778, 12.051], [6.685, 14.12, 12.736], [11.324, 4.177, 10.45], [11.6, 12.831, 4.303], [1.223, 7.072, 3.327], [10.059, 9.184, 7.09], [4.773, 13.841, 1.715], [4.246, 14.035, 5.386], [9.905, 0.707, 10.273], [0.48, 13.681, 10.693], [6.484, 9.425, 9.448], [3.348, 5.903, 1.279], [12.211, 7.517, 14.162], [2.163, 2.3, 6.688], [14.366, 10.075, 12.807], [12.593, 1.668, 2.239], [2.851, 1.462, 13.131], [6.882, 1.545, 3.862]], "Se": [[8.383, 12.439, 13.492], [2.167, 7.968, 1.351], [11.591, 3.887, 12.775], [8.815, 11.222, 7.262], [0.318, 1.444, 13.204], [6.583, 13.189, 10.42], [13.912, 5.82, 14.21], [2.406, 4.222, 14.175], [9.184, 1.914, 4.16], [8.792, 5.751, 3.876], [5.293, 6.758, 5.568], [11.943, 14.303, 0.741], [2.516, 7.205, 8.328], [3.988, 13.055, 7.519], [6.629, 10.444, 7.316], [13.089, 11.288, 3.277], [12.687, 5.718, 9.26], [11.991, 1.923, 9.678], [0.75, 11.709, 9.173], [6.986, 0.328, 1.83], [11.091, 8.868, 4.955], [6.389, 0.436, 5.873], [1.05, 12.593, 1.088], [11.895, 9.456, 8.633], [9.003, 4.624, 10.368], [4.259, 12.475, 3.603], [11.144, 3.906, 6.58], [2.302, 10.062, 12.952], [0.997, 0.957, 8.247], [5.517, 3.961, 11.694], [13.353, 6.461, 3.561], [13.24, 9.571, 0.384], [2.634, 1.271, 4.64], [4.925, 12.053, 0.133], [2.566, 5.088, 3.415], [4.199, 3.402, 7.658], [9.84, 9.66, 1.292], [9.381, 12.405, 3.596], [8.378, 9.666, 10.825], [6.173, 7.045, 9.584], [0.267, 2.839, 2.344], [5.581, 6.12, 0.772], [8.752, 7.265, 7.478], [9.06, 1.205, 12.466], [10.249, 7.35, 1.118], [8.627, 1.298, 8.446], [10.817, 7.743, 12.211], [3.154, 7.105, 12.228], [1.049, 12.64, 5.331], [7.49, 3.978, 7.059], [13.408, 12.275, 12.275], [10.546, 12.847, 10.27], [8.245, 4.423, 0.018], [2.846, 13.568, 11.861], [1.77, 8.828, 4.844], [5.501, 3.466, 3.591], [7.293, 9.212, 4.071], [12.424, 0.668, 4.398], [3.252, 1.113, 1.226], [1.763, 3.854, 10.513], [11.93, 12.283, 6.636], [4.303, 10.102, 10.143], [0.001, 8.571, 10.977], [0.824, 4.277, 6.727], [11.234, 3.644, 1.919], [14.408, 8.944, 6.402]]}}, "run_times": ["melt and quench on a learned NEP in LAMMPS, and an anneal on PET-MAD-S 1.6, 6 runs (100 atoms): 738 to 1,426 s each on 4 vCPUs (AMD EPYC, Intel Xeon).", "r²SCAN+rVV10 relaxation in VASP, 6 runs (100 atoms): 530 to 1,140 s each on 16 vCPUs (AMD EPYC, Intel Xeon).", "r²SCAN response to a field in VASP, 4 runs (100 atoms): 1,056 to 2,379 s each on 16 vCPUs (AMD EPYC, Intel Xeon).", "r²SCAN+rVV10 force constants in VASP, 4 runs (100 atoms): 523 to 826 s each on 16 vCPUs (AMD EPYC, Intel Xeon).", "r²SCAN+rVV10 elastic constants in VASP, 6 runs (100 atoms): 701 to 1,285 s each on 16 vCPUs (AMD EPYC, Intel Xeon).", "HSE06 levels in VASP, 4 runs (100 atoms): 161 to 262 s each on 16 vCPUs (AMD EPYC, Intel Xeon).", "r²SCAN optical spectrum in VASP, 4 runs (100 atoms): 353 to 557 s each on 16 vCPUs (AMD EPYC, Intel Xeon)."]}